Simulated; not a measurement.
{"conductor": "MoP (WC type)", "space_group": "P-6m2 (187)", "shape": "a free-standing (10-10) film whose faces are the two unlike sides of one cut, with the upper ending in P", "atoms_in_the_bare_cut's_repeat": "Mo3P3", "cover_on_the_upper_face": "H", "nominal_thickness_nm_at_r²SCAN's_lattice": 0.84, "series": ["The (10-10) films of MoP (WC type) whose faces are the two unlike sides of one cut, with the upper ending in P, with H on the upper face", "Covers on the 0.84 nm (10-10) film of MoP (WC type) whose faces are the two unlike sides of one cut, with the upper ending in P"], "about": "The ballistic conductance counts the channels that are open along the current, with the atoms at rest. It's the most that this perfect periodic structure could pass, with ideal contacts, and isn't a resistivity: a real line conducts far less once it's longer than a mean free path, and roughness can scatter its surface's states most.", "method": "Plane-wave PAW DFT in VASP, in r²SCAN, PBEsol, RPBE and PBEsol+SOC, at 450 eV, with the datasets H, P and Mo_pv, about 13 Å of vacuum and no dipole correction. The structure is r²SCAN's, and in PBEsol and RPBE it's scaled evenly to that method's own bulk volume, without being relaxed again. PBEsol+SOC adds spin–orbit coupling to PBEsol's converged potential, without further self-consistency. The self-consistent run, which gives the work function, has a Gaussian smearing of 0.06 eV, and k-points that span 60 Å or more. In its fixed potential we took the bands and their slopes at 1554 k-points in r²SCAN, on a mesh that is 3 times as fine near the Fermi level. Our own script then continued each level linearly across its cell of that mesh, found the chemical potential at 300 K, and averaged the number of open channels over the electrons' energies. The bulk's values are calculated likewise, along the same direction. The nominal thickness is that of a layer that holds the conductor's atoms at the bulk's mean volume for an atom. The adsorption energy is over the bare film and half of a molecule of H2, at 0 K and with no zero-point energy, so a negative one binds. 1 fΩ m² is 10⁻¹⁵ Ω m², and one quantum is 77.5 µS.", "structure_found_by": "It's a flat cut through the crystal. It keeps r²SCAN's bulk lattice along its plane, in the shortest repeat. PBEsol relaxed all its atoms, both as cut and from a shaken start with no symmetry. The shaken one ended no lower, to within 4 meV, so r²SCAN then relaxed the other. Longer repeats and other packings weren't searched, so it needn't be the lowest form, and a real film might reconstruct or break up. One H atom in each repeat was then set on the upper face at 6 places in turn, and the whole film was shaken and relaxed in PBEsol. Those ended up to 0.57 eV apart, and r²SCAN relaxed the lowest, in any symmetry that it nearly had and that cost it no energy. Other coverages, other orders and starts beneath the face weren't tried. The cover has one atom in each repeat of the bare film, or 9.7 per nm². It's perfectly ordered, so it changes the bands but scatters nothing. Its atoms lie 3.2 Å apart, in rows that are 3.2 Å apart and run at 0° to [0001] and 90° to [1-210]. r²SCAN's relaxation has 0.1 eV of smearing, and k-points that span 40 Å or more. With those it also tried a start with parallel moments and one with mixed signs. No moment of 0.1 μB stayed that lowers the cell by 3 meV, so the final runs start with no spin.", "tests": "Our sums gave free electrons' exact conductance within 1% in one, two and three dimensions, but they can miscount at a node or a small gap, usually upwards, unless the mesh there is very fine. Several metals' bulk conductances are within about 1% of those that a second code, our DFT code, gave by another method, and CoSi's and CuAl2's within 3%. A finer mesh moved most tested bulks' by at most about 1%. In seven films, of Cu, Ru, Mo, NiAl, MoP, CoSi and NbAs, a cutoff of 600 eV, 5 Å more vacuum, denser k-points or a finer mesh for the bands moved r²SCAN's conductance by at most 1.1%, its excess energy by 0.4% and its work function by 0.03 eV (0.7%). ", "lab_check": "The conductance hasn't been checked against measurements. The work functions missed our check, on 24 clean faces of ten elements, in films of 1.5 nm or more, against Derry, Kern and Worth's recommended values (as arXiv:1902.07811 quotes them). On average r²SCAN's were 0.28 eV (5.9%) off, PBEsol's 0.20 eV (4.2%) and RPBE's 0.41 eV (8.7%), mostly too low, where our mark was 5%. Their changes between faces were 38 to 43% off, against a mark of 35%, though about 89% had the right sign.", "results": {"r²SCAN": {"ballistic_conductance_along": {"[0001]": {"in_quanta_of_2e2_over_h_per_nm_of_width": 7.3, "per_area_of_the_cross_section_per_fOhm_m2": 0.673, "the_bulk's_per_fOhm_m2": 0.734, "over_the_bulk's": 0.916, "over_the_bare_film's": 0.902, "quanta_with_the_chemical_potential_shifted_by_eV": {"-0.2": 6.49, "-0.1": 7.99, "+0.1": 6.97, "+0.2": 5.81}, "conductivity_over_the_bulk's_if_all_states_had_one_lifetime": 0.48}, "[1-210]": {"in_quanta_of_2e2_over_h_per_nm_of_width": 6.4, "per_area_of_the_cross_section_per_fOhm_m2": 0.59, "the_bulk's_per_fOhm_m2": 0.6, "over_the_bulk's": 0.984, "over_the_bare_film's": 0.841, "quanta_with_the_chemical_potential_shifted_by_eV": {"-0.2": 5.63, "-0.1": 5.87, "+0.1": 7.6, "+0.2": 6.74}, "conductivity_over_the_bulk's_if_all_states_had_one_lifetime": 0.576}}, "density_of_states_at_the_chemical_potential_per_eV_and_atom_of_the_conductor": 0.658, "the_bulk's_density_of_states": 0.369, "mean_of_the_two_faces'_work_functions_eV": 4.08, "adsorption_energy_eV_per_atom": -0.34}, "PBEsol": {"lengths_scaled_by": 0.993, "ballistic_conductance_along": {"[0001]": {"in_quanta_of_2e2_over_h_per_nm_of_width": 8.03, "per_area_of_the_cross_section_per_fOhm_m2": 0.745, "the_bulk's_per_fOhm_m2": 0.758, "over_the_bulk's": 0.983, "over_the_bare_film's": 0.912, "quanta_with_the_chemical_potential_shifted_by_eV": {"-0.2": 6.81, "-0.1": 8.23, "+0.1": 7.19, "+0.2": 6.09}, "conductivity_over_the_bulk's_if_all_states_had_one_lifetime": 0.532}, "[1-210]": {"in_quanta_of_2e2_over_h_per_nm_of_width": 6.87, "per_area_of_the_cross_section_per_fOhm_m2": 0.638, "the_bulk's_per_fOhm_m2": 0.628, "over_the_bulk's": 1.02, "over_the_bare_film's": 0.871, "quanta_with_the_chemical_potential_shifted_by_eV": {"-0.2": 6.06, "-0.1": 6.19, "+0.1": 8.01, "+0.2": 7.09}, "conductivity_over_the_bulk's_if_all_states_had_one_lifetime": 0.608}}, "density_of_states_at_the_chemical_potential_per_eV_and_atom_of_the_conductor": 0.718, "the_bulk's_density_of_states": 0.384, "mean_of_the_two_faces'_work_functions_eV": 4.19, "adsorption_energy_eV_per_atom": -0.38}, "RPBE": {"lengths_scaled_by": 1.0061, "ballistic_conductance_along": {"[0001]": {"in_quanta_of_2e2_over_h_per_nm_of_width": 7.64, "per_area_of_the_cross_section_per_fOhm_m2": 0.699, "the_bulk's_per_fOhm_m2": 0.737, "over_the_bulk's": 0.949, "over_the_bare_film's": 0.913, "quanta_with_the_chemical_potential_shifted_by_eV": {"-0.2": 6.38, "-0.1": 8.06, "+0.1": 7.02, "+0.2": 5.73}, "conductivity_over_the_bulk's_if_all_states_had_one_lifetime": 0.507}, "[1-210]": {"in_quanta_of_2e2_over_h_per_nm_of_width": 6.72, "per_area_of_the_cross_section_per_fOhm_m2": 0.615, "the_bulk's_per_fOhm_m2": 0.604, "over_the_bulk's": 1.02, "over_the_bare_film's": 0.885, "quanta_with_the_chemical_potential_shifted_by_eV": {"-0.2": 5.81, "-0.1": 6.08, "+0.1": 7.79, "+0.2": 6.72}, "conductivity_over_the_bulk's_if_all_states_had_one_lifetime": 0.613}}, "density_of_states_at_the_chemical_potential_per_eV_and_atom_of_the_conductor": 0.744, "the_bulk's_density_of_states": 0.408, "mean_of_the_two_faces'_work_functions_eV": 3.98, "adsorption_energy_eV_per_atom": -0.2}, "PBEsol+SOC": {"lengths_scaled_by": 0.993, "ballistic_conductance_along": {"[0001]": {"in_quanta_of_2e2_over_h_per_nm_of_width": 7.91, "per_area_of_the_cross_section_per_fOhm_m2": 0.734, "the_bulk's_per_fOhm_m2": 0.757, "over_the_bulk's": 0.969, "over_the_bare_film's": 0.914, "quanta_with_the_chemical_potential_shifted_by_eV": {"-0.2": 6.81, "-0.1": 8.08, "+0.1": 7.16, "+0.2": 6.11}, "conductivity_over_the_bulk's_if_all_states_had_one_lifetime": 0.528}, "[1-210]": {"in_quanta_of_2e2_over_h_per_nm_of_width": 6.8, "per_area_of_the_cross_section_per_fOhm_m2": 0.631, "the_bulk's_per_fOhm_m2": 0.627, "over_the_bulk's": 1.01, "over_the_bare_film's": 0.869, "quanta_with_the_chemical_potential_shifted_by_eV": {"-0.2": 6.0, "-0.1": 6.14, "+0.1": 7.9, "+0.2": 7.03}, "conductivity_over_the_bulk's_if_all_states_had_one_lifetime": 0.593}}, "density_of_states_at_the_chemical_potential_per_eV_and_atom_of_the_conductor": 0.708, "the_bulk's_density_of_states": 0.385}}, "agreement_on_the_conductance_per_area": {"[0001]": {"range_across_methods_as_percent_of_their_mean": 10, "it_is": "within 3% of the bulk's in at least one method"}, "[1-210]": {"range_across_methods_as_percent_of_their_mean": 8, "it_is": "within 3% of the bulk's in at least one method"}}, "inside_the_film": {"about": "In r²SCAN. The shares of the conductance along [0001] weigh each state by its projections on the atoms' spheres, which favour d orbitals.", "layers": 6, "spacings_of_the_top_layers_in_the_bulk_and_here_A": [[0.934, 1.082], [1.868, 1.85], [0.934, 0.957]], "the_cover": {"atoms_per_nm2": 9.7, "height_over_the_conductor's_highest_atom_A": 1.41, "bonds_within_1.25_times_its_shortest_A": {"P": [1.41]}, "percent_of_the_conductance": 0.2}, "percent_of_the_conductance_by_layer_from_the_top": [["P", 1.1], ["Mo", 39.8], ["P", 2.0], ["Mo", 16.2], ["P", 2.2], ["Mo", 38.3]]}, "structure_in_r²SCAN": {"repeat_A": [[3.1801, 0.0, 0.0], [0.0, 3.2359, 0.0]], "currents'_directions": {"[0001]": [1.0, 0.0, 0.0], "[1-210]": [0.0, -1.0, 0.0]}, "atoms_A": [["Mo", 3.183, -0.223, 7.363], ["P", 1.593, -1.841, 8.007], ["Mo", 3.183, -1.841, 9.912], ["P", 1.593, -0.223, 10.869], ["Mo", 3.183, -0.223, 12.719], ["P", 1.593, -1.841, 13.801], ["H", 1.593, 1.395, 15.216]]}, "run_times": ["r²SCAN relaxation of a bulk crystal, in VASP, 2 runs (2 atoms): 23 to 80 s each on 16 vCPUs (AMD EPYC).", "r²SCAN bands of a bulk crystal, in VASP (2 atoms): 307 s on 16 vCPUs (AMD EPYC).", "PBEsol relaxation of a bulk crystal, in VASP, 2 runs (2 atoms): 12 to 25 s each on 16 vCPUs (AMD EPYC).", "PBEsol bands of a bulk crystal, in VASP (2 atoms): 85 s on 16 vCPUs (Intel Xeon).", "RPBE relaxation of a bulk crystal, in VASP, 2 runs (2 atoms): 9 to 28 s each on 16 vCPUs (AMD EPYC).", "RPBE bands of a bulk crystal, in VASP (2 atoms): 112 s on 16 vCPUs (AMD EPYC).", "PBEsol bands with spin–orbit coupling of a bulk crystal, in VASP (2 atoms): 344 s on 16 vCPUs (AMD EPYC).", "PBEsol relaxation of a film, in VASP, 9 runs (6 to 7 atoms): 35 to 484 s each on 16 vCPUs (AMD EPYC, Intel Xeon).", "r²SCAN relaxation of a film, in VASP, 2 runs (6 to 7 atoms): 320 to 564 s each on 16 vCPUs (AMD EPYC, Intel Xeon).", "r²SCAN single point of a film, in VASP, 5 runs (6 to 7 atoms): 183 to 553 s each on 16 vCPUs (AMD EPYC, Intel Xeon).", "r²SCAN bands of a film, in VASP, 2 runs (6 to 7 atoms): 2,144 to 2,895 s each on 16 vCPUs (AMD EPYC, Intel Xeon).", "r²SCAN single point of a bulk crystal, in VASP (2 atoms): 281 s on 16 vCPUs (Intel Xeon).", "PBEsol bands of a film, in VASP, 2 runs (6 to 7 atoms): 699 to 1,419 s each on 16 vCPUs (AMD EPYC).", "PBEsol single point of a bulk crystal, in VASP (2 atoms): 63 s on 16 vCPUs (Intel Xeon).", "RPBE bands of a film, in VASP, 2 runs (6 to 7 atoms): 1,060 to 1,469 s each on 16 vCPUs (AMD EPYC).", "RPBE single point of a bulk crystal, in VASP (2 atoms): 49 s on 16 vCPUs (Intel Xeon).", "PBEsol bands with spin–orbit coupling of a film, in VASP, 2 runs (6 to 7 atoms): 5,940 to 7,366 s each on 16 vCPUs (AMD EPYC, Intel Xeon).", "PBEsol relaxation of a film, in VASP, which ended unfinished, 3 runs (7 atoms): 689 to 850 s each on 16 vCPUs (AMD EPYC, Intel Xeon).", "r²SCAN relaxation of a molecule, in VASP, 2 runs (2 atoms): 26 to 31 s each on 16 vCPUs (AMD EPYC).", "r²SCAN single point of a molecule, in VASP (2 atoms): 12 s on 16 vCPUs (AMD EPYC).", "PBEsol single point of a film, in VASP (6 atoms): 73 s on 16 vCPUs (Intel Xeon).", "PBEsol relaxation of a molecule, in VASP, 2 runs (2 atoms): 6 to 11 s each on 16 vCPUs (AMD EPYC, Intel Xeon).", "PBEsol single point of a molecule, in VASP (2 atoms): 7 s on 16 vCPUs (AMD EPYC).", "RPBE single point of a film, in VASP (6 atoms): 118 s on 16 vCPUs (AMD EPYC).", "RPBE relaxation of a molecule, in VASP, 2 runs (2 atoms): 6 to 25 s each on 16 vCPUs (AMD EPYC).", "RPBE single point of a molecule, in VASP (2 atoms): 8 s on 16 vCPUs (AMD EPYC)."]}